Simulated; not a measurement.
{"formula": "CuAuIn2S4", "space_group": "Fmm2", "property": "Pockels effect", "method": {"name": "r²SCAN perturbation theory for χ⁽²⁾, the Raman tensors, the Born charges and the vibrations at Γ, in a clamped cell at 0 K and at low optical frequency", "program": "The DFT code, with our own scripts for combining those by Veithen, Gonze and Ghosez's formula", "known_error": "In our tests on three crystals whose gaps in r²SCAN are under 1.5 eV, CdSe's r was 0.9 times the measured one, GaAs's 1.4 times, and CuCl's had the wrong sign."}, "notes": ["r is in Voigt's notation, with x, y and z along a, b and c. Symmetry gives the entries that aren't listed, and all change sign in the inverted crystal.", "Each largest value is over all polarisations of the light and directions of the field. The field's sense, which isn't given, is the one that makes r positive, and its parts' signs follow that.", "A field E changes the refractive index n by −n³rE/2.", "Copper's filled 3d levels lie too high in r²SCAN, which often makes the gap far too narrow, so the electrons' response may be several times too large.", "The values leave out spin–orbit coupling.", "The remaining notes are on the crystal's structure and ground state.", "r²SCAN puts Cu's and Ag's filled d levels too high, so such a compound's gap is typically 0.6 to 1.1 eV too narrow, and can close."], "structure": {"cell": {"a": 7.994, "b": 7.987, "c": 11.441}, "sites": [["Cu", "4a", 0, 0, 0], ["Au", "4a", 0, 0, 0.4008], ["In", "8b", 0.25, 0.25, 0.2263], ["S", "8c", 0, 0.2469, 0.0972], ["S", "8d", 0.2151, 0, 0.8612]], "relaxed_in": "r²SCAN", "starting_structure": "a calculated one from the Alexandria database"}, "values": {"largest_r_pm_per_V": 7.35, "largest_n3r_pm_per_V": 145, "largest_n3r_over_the_permittivity_along_the_field_pm_per_V": 12.9, "of_the_largest_r": {"light_polarised": "at θ = 44° from z and φ = 90° from x", "field": "at θ = 57° from z and φ = 90° from x", "electrons_part_pm_per_V": 2.43, "ions_part_pm_per_V": 4.92, "clamped_permittivity_along_the_field": 11.4, "vibrations_that_give_most": [{"frequency_cm-1": 73, "part_pm_per_V": 2.34, "kinetic_energy": "47% on Cu, 27% on S and 26% on In"}, {"frequency_cm-1": 221, "part_pm_per_V": 1.3, "kinetic_energy": "52% on S, 33% on Cu and 16% on In"}, {"frequency_cm-1": 105, "part_pm_per_V": 0.99, "kinetic_energy": "72% on In and 26% on S"}]}, "of_the_largest_n3r_over_the_permittivity": {"light_polarised": "at θ = 39° from z and φ = 90° from x", "field": "at θ = 46° from z and φ = 90° from x", "refractive_index": 2.716, "r_pm_per_V": 7.15, "electrons_part_pm_per_V": 2.42, "ions_part_pm_per_V": 4.73, "clamped_permittivity_along_the_field": 11.1, "vibrations_that_give_most": [{"frequency_cm-1": 73, "part_pm_per_V": 1.98, "kinetic_energy": "47% on Cu, 27% on S and 26% on In"}, {"frequency_cm-1": 221, "part_pm_per_V": 1.1, "kinetic_energy": "52% on S, 33% on Cu and 16% on In"}]}, "r_pm_per_V": {"r42": -6.13, "r33": -4.26, "r51": 4.02, "r23": -3.84, "r13": 1.96}, "electrons_parts_pm_per_V": {"r42": -1.73, "r33": -1.55, "r51": 2.47, "r23": -2.02, "r13": 2.38}, "ions_parts_pm_per_V": {"r42": -4.4, "r33": -2.71, "r51": 1.55, "r23": -1.82, "r13": -0.43}, "refractive_indices_for_light_polarised": {"along a": 2.855, "along b": 2.594, "along c": 2.804}}, "ground_state": {"method": "r²SCAN", "program": "dft", "energy_above_hull_meV_per_atom": 51, "magnetic_order": "none"}, "notes_on_the_results": {"notes": ["The electrons' response keeps r²SCAN's own gap, which is about 1.0 eV on its k-mesh, though a mesh can miss the band edges. The cell is clamped, as above its acoustic resonances, so the part that a piezoelectric strain adds is left out.", "The product n³r is largest for about the same light and field as r."]}, "run_times": {"this_property": ["r²SCAN DFPT Raman tensors and χ⁽²⁾ with their ground state (8 atoms, 4×4×4 k-mesh, 9×9×9 k-mesh for the density and further k-points of its own for the field's response): 7.4 min on 16 vCPUs (Intel Xeon).", "r²SCAN DFPT Γ-point phonons, permittivity and Born charges with their ground state (8 atoms, 128 k-points, 432-point k-mesh for the density and further k-points of its own for the field's response): 2.1 min on 16 vCPUs (Intel Xeon).", "Together these used 2.5 vCPU-hours."]}}